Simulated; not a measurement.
{"formula": "MgInSn2", "space_group": "P4/mmm", "property": "plasma frequency and Fermi velocity", "method": {"name": "r²SCAN", "program": "The DFT code and BoltzTraP2 26.3.1", "known_error": "In our tests on 28 metals, its plasma frequencies missed the measured ones by 13% in the median and were mostly too high, most of all in the magnets Fe and FeSn, at 1.7 and 2.6 times the measured."}, "notes": ["BoltzTraP2 interpolated the bands from 3150 irreducible k-points. The sums over the Fermi surface are at 300 K, without spin–orbit coupling. The plasma frequency is Drude's, unscreened. All electrons are taken to have one mean free path λ, which isn't calculated. Correlations that make electrons heavier are left out.", "The remaining notes are on the crystal's structure and ground state.", "r²SCAN puts grey tin, the reference for Sn, about 0.1 eV per atom too far below white tin, the metal (against the real difference in Mehl et al., arXiv:2010.07168). So a metal's formation energy can be about 0.1 eV too high for each Sn atom, as our fit to measured intermetallics also finds, with a wide scatter. That changes its energy above the hull only where elemental Sn is a competing phase."], "caution": "The crystal's structure or ground state is in some doubt; see the notes after the results.", "values": {"plasma_frequency_eV": 9.06, "rms_fermi_velocity_1e5_m_per_s": 13.1, "resistivity_times_mean_free_path_1e-16_ohm_m2": 8.38, "lowest_plasma_frequency_eV": 8.05, "highest_plasma_frequency_eV": 9.53, "resistivity_times_mean_free_path_along_best_axis_1e-16_ohm_m2": 7.74, "resistivity_times_mean_free_path_along_worst_axis_1e-16_ohm_m2": 10.0}, "structure": {"cell": {"a": 4.764, "c": 4.422}, "sites": [["Mg", "1a", 0, 0, 0], ["In", "1c", 0.5, 0.5, 0], ["Sn", "2e", 0, 0.5, 0.5]], "relaxed_in": "r²SCAN", "starting_structure": "a calculated one from the Alexandria database"}, "ground_state": {"method": "r²SCAN", "program": "dft", "energy_above_hull_meV_per_atom": 133, "magnetic_order": "none"}, "notes_on_the_results": {"notes": ["The plasma frequency is 9.53 eV in the ab plane and 8.05 along c, with a root mean square of 9.06. On their own k-mesh, these sums have 0.46 states per eV and atom at the Fermi level.", "The resistivity times λ is 7.74 × 10⁻¹⁶ Ω m² in the ab plane and 10.0 along c, with a harmonic mean of 8.38.", "The remaining notes are on the crystal's structure and ground state.", "Another structure of this formula, one from Alexandria in space group Cmmm, lies 15 meV per atom below the crystal."]}, "run_times": {"this_property": ["r²SCAN single point with band energies, 7 runs (4 atoms, 432 k-points): from 9 s (bands at 80 k-points) to 19 s (bands at 320 k-points) on 4 vCPUs (Intel Xeon), summing to 1.7 min.", "r²SCAN single point with band energies, 2 runs (4 atoms, 432 k-points): 12 s (bands at 3,150 k-points) and 13 s (bands at 1,210 k-points) on 16 vCPUs.", "BoltzTraP2, band interpolation and Boltzmann transport, 5 runs (4 atoms, 5 bands): from 8 s (484 irreducible k-points) to 85 s (3,150 irreducible k-points) on 4 vCPUs (AMD EPYC), summing to 2.1 min.", "Together these used 22 vCPU-minutes."]}}